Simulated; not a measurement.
{"formula": "Cs2ZnGe3S8", "space_group": "P2_1/c", "property": "the band gap in LAK, TASK, mTASK or HLE17, semilocal stand-ins for a hybrid", "method": {"name": "a meta-GGA made for gaps, starting from the crystal as relaxed in r²SCAN+rVV10", "program": "VASP 6.6.1", "settings": {"functional": "LAK"}, "run_in": "LAK", "in_general": "Each meta-GGA is self-consistent on the ground state's structure and magnetic order, without spin–orbit coupling. Against measured gaps, our mean signed errors for s–p semiconductors and for insulators over 4.5 eV were: TASK +0.1 and −0.5 eV, mTASK +0.4 and +0.5, LAK −0.2 and −2.4, HLE17 −0.3 and −1.7, and r²SCAN −0.6 and −2.5. All were low for oxides with empty d shells, and TASK averaged −0.7 in oxides and fluorides. VASP gives the levels, and our own scripts find the band edges. Any check in GPAW calls Libxc through a wrapper of our own for LAK and HLE17, and makes some of its PAW files afresh."}, "values": {"band_gap_in_LAK_in_eV": 2.65, "excess_of_the_least_direct_gap_over_the_band_gap_in_LAK_in_eV": 0.08}, "structure": {"cell": {"a": 7.254, "b": 16.974, "c": 15.147, "beta": 125.58}, "sites": [["Cs", "4e", 0.1738, 0.0588, 0.3909], ["Cs", "4e", 0.2118, 0.6523, 0.4404], ["Zn", "4e", 0.1977, 0.1462, 0.7375], ["Ge", "4e", 0.3107, 0.6467, 0.7697], ["Ge", "4e", 0.4689, 0.0217, 0.1966], ["Ge", "4e", 0.4718, 0.6843, 0.207], ["S", "4e", 0.1984, 0.6453, 0.8757], ["S", "4e", 0.1578, 0.5433, 0.6508], ["S", "4e", 0.157, 0.7501, 0.1521], ["S", "4e", 0.3261, 0.0333, 0.8474], ["S", "4e", 0.317, 0.2358, 0.3357], ["S", "4e", 0.3515, 0.1417, 0.12], ["S", "4e", 0.3463, 0.5638, 0.1297], ["S", "4e", 0.32, 0.1483, 0.6264]], "relaxed_in": "r²SCAN+rVV10", "starting_structure": "a calculated one from the Open Quantum Materials Database"}, "notes_on_the_results": {"notes": ["Band gap in LAK, by VASP, on the structure that r²SCAN+rVV10 gave: 2.65 eV, indirect, from a point near k = (0.51, 0.06, −0.76) to Γ. The least direct gap is 2.73 eV, at Γ. Here k is in the reciprocal axes of the conventional cell.", "Band gap in r²SCAN+rVV10 itself, by our DFT code in the ground state: 2.41 eV, indirect, from a point near k = (0.5, 0, −0.72) to Γ."]}, "run_times": {"this_calculation": ["VASP, LAK ground state and band-edge search (56 atoms, 8 k-points): 4.3 h on 16 vCPUs (AMD EPYC)."]}}